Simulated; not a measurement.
{"formula": "SrPd5As2", "space_group": "Immm", "property": "Bader charges", "method": {"name": "r²SCAN, with Bader's analysis of the density", "program": "our DFT code", "known_error": "In our tests on over 100 crystals, our DFT code's and VASP's mean charges of an element differed by 0.01 e in the median, and by about 0.3 e at most, in perchlorates, where our DFT code's match a calculation with all the electrons."}, "notes": ["A Bader charge is not an oxidation state: in a salt it's usually smaller, and in an alloy it also counts how the atoms share the space.", "Our own script averages the atoms' charges, and gives any maximum of the density on a bond between two like atoms of a non-metal or metalloid to those atoms.", "Electrons between the atoms, as in an electride, count as an atom's unless the density has a maximum there."], "structure": {"cell": {"a": 4.145, "b": 7.198, "c": 9.719}, "sites": [["Sr", "2a", 0, 0, 0], ["Pd", "2d", 0.5, 0, 0.5], ["Pd", "8l", 0, 0.1912, 0.3473], ["As", "4j", 0.5, 0, 0.253]], "relaxed_in": "r²SCAN", "starting_structure": "a calculated one from the Alexandria database"}, "values": {"mean_charges_e": {"Sr": 1.44, "Pd": -0.24, "As": -0.13}, "mean_basin_volumes_Å3": {"Sr": 18.2, "Pd": 18.5, "As": 17.1}}, "ground_state": {"method": "r²SCAN", "program": "our DFT code", "energy_above_hull_meV_per_atom": 13, "magnetic_order": "none"}, "run_times": {"this_property": ["Our DFT code, r²SCAN single point with Bader charges (8 atoms, 640 k-points): 31 s on 4 vCPUs (AMD EPYC)."]}}